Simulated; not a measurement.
{"formula": "Mn3FeAs4", "space_group": "P2/m", "property": "magnetic moments under pressure", "method": {"name": "r²SCAN, from cells of slightly less and more volume with the shape and atoms relaxed, at 0 K", "program": "dft", "known_error": "In our tests of r²SCAN on three strongly magnetic metals, the net moment's fall with pressure was within 12% of the measured one in two of them, but three times too small in YFe₂, and in 29 crystals whose d ln m/d ln V was 1 or more, another meta-GGA found no magnetic order in half, and typically differed by a factor of two in the rest."}, "notes": ["r²SCAN can give V, Cr or Mn moments that are too large, or that the real metal lacks, and may then make it far too soft. In one test, on ten metals in which a third or more of the atoms were of those elements and had at least 1 μB, three bulk moduli were 24 to 43% below the measured ones, and the rest within 18%.", "The remaining notes are on the crystal's structure and ground state.", "r²SCAN puts the magnetic metals Cr, Fe and Co too low in energy beside many of their compounds, so one that has been made can seem unstable, most of all where that element is among its competing phases.", "r²SCAN can give a metal moments that are too large, or that the real one lacks, and can choose the wrong order.", "r²SCAN's large moments on Mn made several metals' volumes over 5% too large in our tests."], "structure": {"cell": {"a": 5.545, "b": 3.749, "c": 6.441, "beta": 90.14}, "sites": [["Mn", "1a", 0, 0, 0], ["Mn", "1d", 0.5, 0, 0], ["Mn", "1f", 0, 0.5, 0.5], ["Fe", "1h", 0.5, 0.5, 0.5], ["As", "2m", 0.257, 0, 0.338], ["As", "2n", 0.2538, 0.5, 0.8309]], "relaxed_in": "r²SCAN", "starting_structure": "a calculated one from the Alexandria database"}, "values": {"log_moment_slope_with_log_volume": 0.8, "hydrostatic_bulk_modulus_GPa": 81.9}, "ground_state": {"method": "r²SCAN", "program": "dft", "energy_above_hull_meV_per_atom": 29, "magnetic_order": "ferromagnetic"}, "notes_on_the_results": {"notes": ["With 2% less and more volume (steps of 0.02 in ln V), and the shape and atoms relaxed, in the same magnetic order, the pressure changes by +1.72 and −1.55 GPa, which is a bulk modulus of 81.9 GPa. Each 1% of volume changes a by 0.40%, b by 0.27% and c by 0.33%, and the angles too.", "The integral of the spin density's size, which is 1.90 μB per atom, changes by −1.61% when squeezed and by +1.60% when stretched, so d ln m/d ln V is 0.80. The net moment changes by −0.172 and +0.180 μB per formula unit.", "The remaining notes are on the crystal's structure and ground state.", "The crystal's relaxation began in space group Pm with 8 atoms in the primitive cell, and ended within 0.03 Å of the higher symmetry of space group P2/m."]}, "run_times": {"this_property": ["r²SCAN relaxation in a fixed cell, 7 runs (8 atoms, 640 k-points, spin-polarised): from 72 s (1 step) to 3.1 min (3 steps) on 16 vCPUs (Intel Xeon), summing to 13 min."]}}